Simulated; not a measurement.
{"formula": "RbCuCl2", "space_group": "R-3m", "property": "band gap", "method": {"name": "HSE06, without phonons or spin–orbit coupling, but for the values that name the coupling", "program": "dft"}, "notes": ["Coordinates of k are in the reciprocal axes of the conventional cell.", "The remaining notes are on the crystal's structure and ground state.", "r²SCAN binds monovalent Cu in halides too weakly against divalent Cu and the metal, by 0.3 to 0.5 eV for each Cu atom in our tests against measurement. So it makes the real CuCl, CuBr and CuI unstable, and halides with less Cu too stable."], "values": {"band_gap_eV": 4.82, "gap_type": "indirect", "valence_top_at": "zone-boundary point k = (0.5, 0, 0.5)", "conduction_bottom_at": "Γ", "least_direct_gap_eV": 5.07, "least_direct_gap_at": "Γ", "band_gap_with_spin_orbit_eV": 4.74}, "structure": {"cell": {"a": 4.999, "c": 21.493}, "sites": [["Rb", "3a", 0, 0, 0], ["Cu", "3b", 0, 0, 0.5], ["Cl", "6c", 0, 0, 0.4029]], "relaxed_in": "r²SCAN+rVV10", "starting_structure": "a calculated one from the Alexandria database"}, "ground_state": {"method": "r²SCAN+rVV10", "program": "dft", "energy_above_hull_meV_per_atom": 127, "band_gap_eV": 3.35, "magnetic_order": "none"}, "notes_on_the_results": {"notes": ["The gap with spin–orbit coupling is HSE06's, less the 0.08 eV that the coupling takes from the gap in r²SCAN on this structure."], "on_the_method": {"known_error": "In our tests on ten ionic halides to which it gave 4 to 6 eV, HSE06 was 1.1 to 2.6 eV narrower than the measured band gap."}}, "run_times": {"this_property": ["HSE06 single point (4 atoms, 32 k-points): 6 s on 16 vCPUs (AMD EPYC).", "r²SCAN single point, 2 runs (4 atoms): 7 s (108 k-points) and 8 s (256 k-points) on 4 vCPUs (AMD EPYC).", "r²SCAN single point with band energies, 2 runs (4 atoms, 108 k-points): 7 s (bands at 6 k-points) and 9 s (bands at 56 k-points) on 4 vCPUs (AMD EPYC).", "r²SCAN+SOC single point with band energies (4 atoms, 108 k-points, with a search for the band edges over many further k-points): 6 s on 16 vCPUs (AMD EPYC).", "Together these used 5.3 vCPU-minutes.", "Of these, the runs added for a study of the band edges with spin–orbit coupling (methods run: r²SCAN, r²SCAN+SOC) used 3.7 vCPU-minutes.", "A calculation may also rest on runs that weren't added for it."]}}